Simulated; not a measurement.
{"formula": "CsFePO4·6H2O", "space_group": "Imm2", "property": "Bader charges", "method": {"name": "r²SCAN+U (U = 2.5 eV on Fe), with Bader's analysis of the density", "program": "our DFT code", "known_error": "In our tests on over 100 crystals, our DFT code's and VASP's mean charges of an element differed by 0.01 e in the median, and by about 0.3 e at most, in perchlorates, where our DFT code's match a calculation with all the electrons."}, "notes": ["Sites are numbered by element in the order of the structure's list, and are given only where an element's atoms differ by 0.05 e or more.", "A Bader charge is not an oxidation state: in a salt it's usually smaller, and in an alloy it also counts how the atoms share the space.", "Our own script averages the atoms' charges, and gives any maximum of the density on a bond between two like atoms of a non-metal or metalloid to those atoms.", "The remaining notes are on the crystal's structure and ground state.", "In our tests on oxides, the gap in r²SCAN with a U missed measured ones by 0.5 eV on average, and was about as often too wide as too narrow.", "r²SCAN+U can choose the wrong magnetic order, or give one to a crystal that really has none.", "With a U, an order of the d orbitals can distort a crystal far more than it really does."], "caution": "The crystal's structure or ground state is in some doubt; see the notes after the results.", "structure": {"cell": {"a": 6.942, "b": 7.243, "c": 10.116}, "sites": [["Cs", "2a", 0, 0, 0], ["Fe", "2b", 0, 0.5, 0.2661], ["H", "4c", 0.3834, 0, 0.4954], ["H", "4d", 0, 0.3842, 0.5258], ["H", "8e", 0.1732, 0.1992, 0.6993], ["H", "8e", 0.215, 0.1833, 0.3159], ["P", "2a", 0, 0, 0.4976], ["O", "2b", 0, 0.5, 0.0518], ["O", "2b", 0, 0.5, 0.4739], ["O", "4c", 0.1814, 0, 0.4088], ["O", "4d", 0, 0.174, 0.5862], ["O", "8e", 0.2268, 0.3032, 0.269]], "relaxed_in": "r²SCAN+U (U = 2.5 eV on Fe)", "starting_structure": "a calculated one from the Materials Project"}, "values": {"mean_charges_e": {"Cs": 0.92, "Fe": 1.57, "H": 0.65, "P": 3.86, "O": -1.41}, "charges_of_unlike_sites_e": {"O1": -1.33, "O2": -1.33, "O3": -1.54, "O4": -1.54, "O5": -1.33}, "mean_basin_volumes_Å3": {"Cs": 40.5, "Fe": 9.7, "H": 1.6, "P": 2.8, "O": 17.5}}, "ground_state": {"method": "r²SCAN+U", "program": "our DFT code", "energy_above_hull_meV_per_atom": 0, "magnetic_order": "ferromagnetic", "kind_of_order_is_decided_in_this_method": false}, "notes_on_the_results": {"notes": ["The basins leave out 3% of the cell, where the density is under 0.001 electrons per bohr³.", "The remaining notes are on the crystal's structure and ground state.", "The crystal's relaxation began in space group F-43m with 25 atoms in the primitive cell, and didn't keep that symmetry.", "The lowest calculated mixture of competing phases rests on the fitted energy of Fe, with which that metal's compounds are usually off by 0.1 eV for each of its atoms, and seldom by over 0.3. Alloys and other metal-rich compounds of Fe are left out in r²SCAN+U, and one of them might lower the mixture.", "The magnetic order is undecided, since the lowest states are too close to rank with confidence."]}, "run_times": {"this_property": ["Our DFT code, r²SCAN+U single point with Bader charges (25 atoms, 144 k-points, spin-polarised): 39 s on 16 vCPUs (AMD EPYC)."]}}